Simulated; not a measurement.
{"formula": "Ca2BN2F", "space_group": "Pnma", "property": "band gap", "method": {"name": "HSE06, without phonons or spin–orbit coupling, but for the values that name the coupling", "program": "dft", "known_error": "In our tests on ten ionic halides to which it gave 4 to 6 eV, HSE06 was 1.1 to 2.6 eV narrower than the measured band gap."}, "structure": {"cell": {"a": 9.153, "b": 3.649, "c": 9.946}, "sites": [["Ca", "4c", 0.0255, 0.25, 0.1568], ["Ca", "4c", 0.1755, 0.25, 0.526], ["B", "4c", 0.2355, 0.25, 0.8245], ["N", "4c", 0.1533, 0.25, 0.9368], ["N", "4c", 0.3216, 0.25, 0.7178], ["F", "4c", 0.4592, 0.25, 0.105]], "relaxed_in": "r²SCAN", "starting_structure": "a calculated one from the Materials Project"}, "values": {"band_gap_eV": 4.13, "gap_type": "direct", "valence_top_at": "Γ", "conduction_bottom_at": "Γ", "least_direct_gap_eV": 4.13, "band_gap_with_spin_orbit_eV": 4.13}, "ground_state": {"method": "r²SCAN", "program": "dft", "energy_above_hull_meV_per_atom": 0, "band_gap_eV": 3.44, "magnetic_order": "none"}, "notes_on_the_results": {"notes": ["Spin–orbit coupling doesn't change the gap in r²SCAN on this structure, and so is taken not to change HSE06's."]}, "run_times": {"this_property": ["HSE06 single point with band energies (24 atoms, 20 k-points, bands at 1 k-point): 2.4 min on 16 vCPUs (AMD EPYC).", "r²SCAN+SOC single point with band energies (24 atoms, 32 k-points, with a search for the band edges): 9.7 min on 16 vCPUs (AMD EPYC).", "Together these used 3.2 vCPU-hours.", "Of these, the runs added for a study of the band edges with spin–orbit coupling used 2.6 vCPU-hours."]}}